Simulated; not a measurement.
{"title": "Diffusion of C through NiAl, as an interstitial", "series": ["C in intermetallic compounds, between the sites", "Light impurities in NiAl, between the sites"], "method": "Plane-wave PAW DFT in VASP 6.6.1, in a neutral periodic cell of the ideal crystal, of fixed size, with no spin–orbit coupling. The supercells have no spin, though PBEsol tested the guest's main structures for a moment. The learned potentials PET-OMat-S 1.0 and PET-MAD-S 1.6 proposed structures and shaped the optimiser's steps, and give none of the values. r²SCAN relaxed them with quicker settings: a coarse 2×2×2 k-mesh, a smearing of 0.2 eV, a cutoff of 400 eV, and softer PAW datasets, some with fewer semicore shells. Those also gave the guest's force constants, by central differences with the host held still. Its final energies are single points at 500 eV, with the recommended or harder datasets, on a 5×5×5 mesh in the coarse mesh's density (Harris's energy), extrapolated from a smearing of 0.1 eV to none. For those each structure was given any symmetry that it had within 0.1 Å, and stretched to those datasets' lattice, which was relaxed at 800 eV. r²SCAN+rVV10, PBEsol and RPBE gave single points at those structures on the coarse mesh, stretched to each one's own lattice (for r²SCAN+rVV10 only to first order, by the pressure), and take r²SCAN's correction for the mesh and its force constants. Each relaxed its own gases and elements.", "search": "Between them the potentials found 9 forms and tried 55 paths. r²SCAN's runs on those that could matter numbered 3 for single points, 2 for relaxations and 1 for searches for saddles. Each new saddle that converged was followed down to its ends. Twenty random cases were searched again, harder and from another seed but with the same potentials. They gave no path that was over 0.02 eV (1%) lower. The guest may push out a host atom that stays near, but the crystal has no other defect. In a real film, grain boundaries are often much faster than the lattice.", "definitions": "A migration barrier is the highest saddle of the lowest path found on which the guest can travel without end in those directions, over its lowest form. Directions are on the conventional cell's three axes. The diffusivity is a lone interstitial's, from harmonic transition-state theory for each hop found, summed over the crystal's network of them. It counts only the guest's own vibrations, and leaves out the host's, tunnelling, recrossing, expansion, melting and changes of phase. The theory fails where a barrier is under a few kT, and an error of 0.1 eV is 0.75 decades at 400 °C. The activation energy and D₀ are those of the tangent to ln D against 1/kT. The permeability is the interstitials' steady flux times a film's thickness, with 1 bar of each named gas on one side and no guest on the other. It assumes a dilute solution, surfaces in equilibrium with the gases, and that no compound of the guest forms, so under a reactive gas it's only a coefficient, to be scaled down to the guest's real activity. A relaxation volume is the defect's swelling of the crystal at a fixed shape: the rise in the cell's pressure times its volume, over the bulk modulus for an even scaling of the perfect crystal. A free crystal's can differ much where the crystal is anisotropic or its atoms shift under pressure, and a small one even in sign. The strain energy is roughly what the even swelling would release, and hasn't been taken off.", "known_errors": "The main method was set against measurements of B, C, N or O in compounds: 1 of its activation energies was off by 8% (0.17 eV too high). That had too few cases for a verdict. Any other quantity here is unchecked. In tests, a still finer mesh moved barriers by up to 0.04 eV (3%) in eight cases, harder datasets at 600 eV by up to 0.01 eV (1%) in six, and a self-consistent density by as much in five. The fine mesh's own correction can be 0.2 eV (about 10%), so the path that the coarse one chose may not be quite the lowest. The cell's size wasn't tested. Relaxation volumes come from the coarse mesh, and were up to 12% off for five interstitials, and probably about 20% for copper's vacancy, though one doubtful test gave 50%. A hop that seemed to lie well under the highest had only one single point, which can miss its top.", "host": {"name": "NiAl", "structure": "CsCl type", "space_group": "Pm-3m (221)", "r²SCAN lattice constants, Å": [2.862, 2.862, 2.862], "r²SCAN bulk modulus, under a uniform stretch with no relaxation, GPa": 180, "supercell": "108 sites, about 12 Å or more from their images", "formation energy, eV per atom": {"r²SCAN": -0.69, "r²SCAN+rVV10": -0.69, "PBEsol": -0.68, "RPBE": -0.64}, "r²SCAN mean Bader charges, e": {"Ni": -1.88, "Al": 1.88}}, "traps": "In r²SCAN, the Al vacancy binds this guest by 1.31 eV. That vacancy isn't a plain one: when alone a host atom takes another element's site, and with the guest a host atom leaves its site. In r²SCAN, the Ni vacancy binds this guest by 0.45 eV. Such traps lower the effective diffusivity, but not the steady permeation by interstitials.", "values": {"migration barrier in all three dimensions, eV": {"static": {"r²SCAN": 0.41, "r²SCAN+rVV10": 0.4, "PBEsol": 0.38, "RPBE": 0.38}, "with zero-point energies": {"r²SCAN": 0.38, "r²SCAN+rVV10": 0.37, "PBEsol": 0.35, "RPBE": 0.34}}, "agreement": "r²SCAN, r²SCAN+rVV10, PBEsol and RPBE put the lowest static barrier from 0.38 to 0.41 eV, a spread of 7% of r²SCAN's value.", "diffusivity": {"log₁₀ D, with D in m²/s": {"100 °C": {"r²SCAN": -12.0, "r²SCAN+rVV10": -12.0, "PBEsol": -11.7, "RPBE": -11.6}, "400 °C": {"r²SCAN": -9.6, "r²SCAN+rVV10": -9.6, "PBEsol": -9.5, "RPBE": -9.5}, "800 °C": {"r²SCAN": -8.5, "r²SCAN+rVV10": -8.5, "PBEsol": -8.4, "RPBE": -8.4}}, "activation energy at 400 °C, eV": {"r²SCAN": 0.39, "r²SCAN+rVV10": 0.39, "PBEsol": 0.37, "RPBE": 0.37}, "log₁₀ D₀ at 400 °C, with D₀ in m²/s": {"r²SCAN": -6.7, "r²SCAN+rVV10": -6.7, "PBEsol": -6.7, "RPBE": -6.7}}, "log₁₀ of the permeability, in atoms m⁻¹ s⁻¹": {"under CH₄ and H₂": {"100 °C": {"r²SCAN": -32.6, "r²SCAN+rVV10": -31.3, "PBEsol": -30.2, "RPBE": -30.2}, "400 °C": {"r²SCAN": -5.7, "r²SCAN+rVV10": -4.9, "PBEsol": -4.4, "RPBE": -4.3}, "800 °C": {"r²SCAN": 7.1, "r²SCAN+rVV10": 7.5, "PBEsol": 7.9, "RPBE": 7.9}}}}, "the lowest form, in r²SCAN": {"form": "The guest lies 1.43 Å from the nearest site, which is one of Ni.", "guest's nearest atoms' distances, Å": {"Ni": [1.79, 1.79], "Al": [2.04, 2.04, 2.04, 2.04]}, "guest's Bader charge, e": -2.29, "guest's Bader volume, Å³": 13.0, "quanta of the guest's vibrations, meV": [65, 65, 107], "relaxation volume, Å³": 10.3, "strain energy of the fixed cell, eV": 0.05, "atoms around the guest (x y z from it, Å)": "Ni 0.00 0.00 1.79; Ni 0.00 0.00 -1.79; Al -1.44 -1.44 0.00; Al 1.44 1.44 0.00; Al -1.44 1.44 0.00; Al 1.44 -1.44 0.00; Ni -2.89 0.00 -1.46; Ni 0.00 -2.89 -1.46; Ni -2.89 0.00 1.46; Ni 0.00 -2.89 1.46; Ni 2.89 0.00 -1.46; Ni 0.00 2.89 -1.46; Ni 2.89 0.00 1.46; Ni 0.00 2.89 1.46"}, "the highest saddle for travel in all three dimensions, in r²SCAN": {"on a hop in which": "the guest moves 1.43 Å", "form": "The guest lies 1.58 Å from the nearest site, which is one of Ni.", "guest's nearest atoms' distances, Å": {"Ni": [1.85, 1.85], "Al": [1.92, 1.92]}, "guest's Bader charge, e": -1.98, "guest's Bader volume, Å³": 12.1, "quanta of the guest's vibrations across the path, meV": [84, 88], "relaxation volume, Å³": 10.5, "strain energy of the fixed cell, eV": 0.05, "atoms around the guest (x y z from it, Å)": "Ni 0.00 0.65 1.73; Ni 0.00 0.65 -1.73; Al -1.74 -0.80 0.00; Al 1.74 -0.80 0.00; Al 1.41 1.98 0.00; Al -1.41 1.98 0.00; Ni 0.00 -2.03 -1.37; Ni 0.00 -2.03 1.37; Al 1.50 -0.79 2.92; Al -1.50 -0.79 2.92; Al 1.50 -0.79 -2.92; Al -1.50 -0.79 -2.92; Ni -2.96 0.69 -1.47; Ni -2.96 0.69 1.47; Ni 2.96 0.69 -1.47; Ni 2.96 0.69 1.47"}, "path": {"about": "These hops can be repeated without end, with any steps between forms that differ by under 0.35 Å, which are taken to have no barrier and aren't listed. Energies here are r²SCAN's with the quicker settings, which can be 0.1 eV or more off, over form A, which is the lowest. A form with no energy wasn't fully relaxed in DFT, and its shape may be a learned potential's.", "forms": {"A": {"energy, eV": 0.0, "form": "The guest lies 1.43 Å from the nearest site, which is one of Ni.", "guest's nearest atoms' distances, Å": {"Ni": [1.79, 1.79], "Al": [2.04, 2.04, 2.04, 2.04]}}, "B": {"energy, eV": 0.04, "form": "The guest lies 1.43 Å from the nearest site, which is one of Al.", "guest's nearest atoms' distances, Å": {"Al": [1.86, 1.86], "Ni": [1.96, 1.96, 1.96, 1.96]}}}, "hops": [{"from": "A", "to": "B", "in which": "the guest moves 1.43 Å", "top, eV": 0.43}, {"from": "B", "to": "A", "in which": "the guest moves 1.43 Å", "top, eV": 0.43}]}, "run_times": ["a perfect crystal, relaxed in r²SCAN in VASP, 5 runs (1 to 2 atoms): 49 to 99 s each on 32 vCPUs (AMD EPYC).", "a perfect crystal, relaxed in PBEsol in VASP, 4 runs (1 to 2 atoms): 27 to 49 s each on 32 vCPUs (AMD EPYC, Intel Xeon).", "a perfect crystal, relaxed in RPBE in VASP, 4 runs (1 to 2 atoms): 27 to 74 s each on 32 vCPUs (AMD EPYC, Intel Xeon).", "a perfect crystal, relaxed in r²SCAN+rVV10 in VASP, 4 runs (1 to 2 atoms): 52 to 110 s each on 32 vCPUs (AMD EPYC, Intel Xeon).", "a reference gas, relaxed in r²SCAN in VASP, with its vibrations, 2 runs (2 to 5 atoms): 197 to 443 s each on 16 vCPUs (AMD EPYC).", "a reference gas, relaxed in PBEsol in VASP, with its vibrations, 2 runs (2 to 5 atoms): 195 to 223 s each on 16 vCPUs (AMD EPYC).", "a reference gas, relaxed in RPBE in VASP, with its vibrations, 2 runs (2 to 5 atoms): 90 to 269 s each on 16 vCPUs (AMD EPYC, Intel Xeon).", "a reference gas, relaxed in r²SCAN+rVV10 in VASP, with its vibrations, 2 runs (2 to 5 atoms): 550 to 2,214 s each on 16 vCPUs (AMD EPYC).", "single points in r²SCAN and r²SCAN+rVV10 in VASP, with Bader charges by critic2, and r²SCAN's levels on the fine mesh, 4 runs (108 to 109 atoms): 1,374 to 3,426 s each on 32 vCPUs (AMD EPYC, Intel Xeon).", "a PBEsol single point in VASP, on the coarse mesh, 4 runs (108 to 109 atoms): 590 to 968 s each on 16 vCPUs (AMD EPYC, Intel Xeon).", "a RPBE single point in VASP, on the coarse mesh, 4 runs (108 to 109 atoms): 504 to 724 s each on 16 vCPUs (AMD EPYC).", "a search for forms and paths with the learned potential PET-OMat-S 1.0, which only proposes structures (109 atoms): 346 s on 8 vCPUs (Intel Xeon).", "a search for forms and paths with the learned potential PET-MAD-S 1.6, which only proposes structures (109 atoms): 915 s on 8 vCPUs (AMD EPYC).", "the choice of the next runs, with any further paths from the learned potential PET-OMat-S 1.0, 3 runs: 2 to 3 s each on 4 vCPUs (AMD EPYC).", "a r²SCAN single point in VASP, to screen a proposed structure, 3 runs (109 atoms): 646 to 1,689 s each on 16 vCPUs (AMD EPYC, Intel Xeon).", "a r²SCAN relaxation in VASP, with the guest's force constants, 2 runs (109 atoms): 1,513 to 2,387 s each on 32 vCPUs (AMD EPYC, Intel Xeon).", "a r²SCAN search for a saddle in VASP, with the guest's force constants and a descent to its ends (109 atoms): 2,204 s on 32 vCPUs (Intel Xeon).", "PBEsol single points in VASP, with and without spin, 2 runs (109 atoms): 1,206 to 1,526 s each on 16 vCPUs (AMD EPYC)."]}